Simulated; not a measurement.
{"property": "formation energy and charge levels of a defect in a 2D semiconductor or insulator", "host": "monolayer WSe₂ (2H)", "formula": "WSe2", "defect": "Si on a site of Se beside a vacancy on a site of Se across the layer", "symbol": "Si_Se–v_Se(across)", "series": ["Atoms on a site of Se, beside a vacancy on a site of Se across the layer, in monolayer WSe₂, with what is put in changing", "Monolayers with Si on the site of an anion beside a vacancy on the site of an anion across the layer, with the host changing"], "method": "Plane-wave PAW DFT in our DFT code, on a free-standing monolayer that repeats only in its plane, with no symmetry and no vibrations. r²SCAN+rVV10 made 77 rough relaxations in a cell of 48 sites at one k-point, from different sites, remade bonds, random moves and net spins, and from the lowest neutral shapes among 120 relaxations in a learned potential. The search had no starts from the learned potential PET-MAD. In 3,051 other cases its starts gave a neutral form over 0.1 eV (4% of a typical gap) below the other first starts' in 1.0%, and such a form of another defect in 2.4%. That test covered only neutral states. r²SCAN+rVV10 relaxed the lowest few at each charge in the main cell of 108 sites at Γ, and HSE06, which has no dispersion here, relaxed the lowest few of those, and each charge's shape at the next. r²SCAN+rVV10 also tried HSE06's lowest. rev-vdW-DF2 relaxed only r²SCAN+rVV10's lowest, or failing that HSE06's. Each of these three functionals has its own lattice, which is held. Forces were brought under 0.025 eV/Å. The charges from −2 to +2 were tried. The screened hybrid is a single point on HSE06's structure. It is r²SCAN with a share of exact exchange that follows the sheet's calculated screening, from 6% at short range to 100% at long range. Spin–orbit coupling is only in the values that name it, which are single points with any moment along the normal. Each listed charge's lowest state in the main cell was tested by our DFT code's search for lower electronic states. A charged cell is corrected to a lone defect by our own form of the dielectric-slab correction (after Komsa and others, Phys. Rev. X 4, 031044), with r²SCAN+rVV10's static polarisabilities and the far atoms' potentials.", "lab_check_and_known_error": "This kind missed its lab check for levels, sites and ionisation energies, and passed it for the type of doping. The levels were measured by tunnelling in Mo and W dichalcogenides on substrates, while these sheets are free, and are themselves uncertain by 0.1 to 0.35 eV. With spin–orbit shifts added, HSE06's one-electron levels missed 21 measured depths by 0.30 eV on average (14% of the gap, against a mark of 10%), mostly by being shallower, and ordered 87% of clearly different pairs rightly. Its charge transition levels missed 12 by 0.29 eV (15%), the screened hybrid's by 0.27 (14%), and both ordered only 55% rightly. HSE06 had the measured type of doping in 24 of 26 cases, and the site, shape or spin in 10 of 14, some of them measured on thicker crystals, and two hosts' ionisation energies missed by 3% on average. Before doubtful measurements were set aside those were 25 of 29, 10 of 15 and, for three hosts, 6%. No formation energy was checked against a measurement. In r²SCAN+rVV10, and mostly in Mo and W dichalcogenides, a cell about twice as large moved formation energies and levels by 0.02 eV on average (under 1% of the mean energy or gap), though a shallow carrier's can move by 0.2. In that functional VASP repeated 49 formation energies to 0.02 eV on average (0.7% of their mean size), and 99 levels to under 0.01 eV (0.3% of the gap). In 59 cases from across this kind, a search with three times the starts found an HSE06 state that was over 0.1 eV lower (4% of a typical gap) at 10 of 195 charges, by up to 0.85 eV, though at none in a Mo or W dichalcogenide.", "definitions": "A defect counts as named while its guests stay near their sites and no other atom leaves its own by most of a bond. Other defects of the same atoms, such as swaps, weren't searched in full. Charge transition levels are thermodynamic, between the lowest shapes and spins found at each charge, and include the weakly screened energy of charging a sheet in vacuum. Of the band gaps, only the screened hybrid's and G₀W₀'s have that energy too, so a level just beyond another method's edge (a negative depth) can be inside a free sheet's gap. The screened hybrid's depths can be a few tenths of an eV too large, as its gap is mostly wider than G₀W₀'s and lacks spin–orbit coupling. A substrate or a dielectric would narrow the gap, and make donors and acceptors shallower. A carrier spreads over the cell if its mean weight on the outer half of the atoms is over 60% of that on all. A charge that is only such a carrier isn't counted, and a method that doesn't hold a charge has no value for its levels. A defect that is positive at mid-gap acts as a donor, and one that is negative as an acceptor, while a neutral one may still be a deep trap. There two charges are given where a level lies within 0.1 eV, and a neutral defect's spread carrier counts as given up. The screening length is 2π times the in-plane polarisability. One-electron levels are Kohn–Sham eigenvalues above that method's valence band, aligned by the far atoms with no charge correction. They're among the ten bands on either side of the last filled one, less those that spread over the cell. Without spin or spin–orbit coupling each holds two electrons. HSE06's solid reservoirs have r²SCAN+rVV10's cells, which are scaled to its own minimum unless they hold layers, chains or molecules. In a limit that is rich in one of the host's elements, the monolayer sets the other's, and no further compound is considered. A method in which the monolayer is unstable against its elements has no such limits. Heights count from the bent sheet, and nearest atoms are in Å from the defect's middle, with z along the normal. Moments are Hirshfeld's. A small v is a vacancy.", "notes": ["At the charge +2, r²SCAN+rVV10 didn't hold a further hole at the defect.", "At the charge +1, HSE06 didn't hold a further hole at the defect."], "host_values": {"lattice_constants_Å": {"HSE06": [3.287], "r²SCAN+rVV10": [3.299], "rev-vdW-DF2": [3.304]}, "bonds_in_HSE06_Å": {"W–Se": [2.52]}, "band_gap_eV": {"HSE06": 2.08, "screened hybrid": 2.58, "r²SCAN+rVV10": 1.7, "rev-vdW-DF2": 1.6, "r²SCAN+rVV10 with spin–orbit coupling": 1.41, "G₀W₀ from r²SCAN, on HSE06's structure": 2.35}, "valence_band_from_the_vacuum_eV": {"HSE06": -5.47, "screened hybrid": -5.77, "r²SCAN+rVV10": -5.34, "rev-vdW-DF2": -5.31, "r²SCAN+rVV10 with spin–orbit coupling": -5.09}, "static_screening_length_in_r²SCAN+rVV10_Å": 44.1, "formation_energy_eV_per_formula_unit": {"HSE06": -1.94, "r²SCAN+rVV10": -1.62, "rev-vdW-DF2": -1.48}}, "formation_energy_when_neutral_eV": {"from diamond-structure Si and solid Se (P3_121)": {"HSE06": 5.97, "r²SCAN+rVV10": 5.9, "rev-vdW-DF2": 5.5}, "on the two limits": "They are lower bounds, since a guest's own compounds with the host's elements may form first, which can raise them by several eV.", "W-rich, with Si from diamond-structure Si": {"HSE06": 4.02, "r²SCAN+rVV10": 4.28, "rev-vdW-DF2": 4.02}, "Se-rich, with Si from diamond-structure Si": {"HSE06": 5.97, "r²SCAN+rVV10": 5.9, "rev-vdW-DF2": 5.5}}, "energy_to_part_it_into_its_two_neutral_defects_eV": {"HSE06": 0.12, "r²SCAN+rVV10": 0.15, "rev-vdW-DF2": 0.09}, "charge_with_the_Fermi_level_at_mid_gap": {"HSE06": "0", "screened hybrid": "0", "r²SCAN+rVV10": "0", "rev-vdW-DF2": "0"}, "charges_stable_within_the_gap": {"HSE06": [0, -1], "screened hybrid": [0, -1]}, "charge_transition_levels": [{"transition": "(0/-1)", "from_the_vacuum_eV": {"HSE06": -4.16, "screened hybrid": -4.22, "r²SCAN+rVV10": -4.2, "rev-vdW-DF2": -4.2, "r²SCAN+rVV10 with spin–orbit coupling": -4.19}, "above_the_valence_band_eV": {"HSE06": 1.31, "screened hybrid": 1.54, "r²SCAN+rVV10": 1.15, "rev-vdW-DF2": 1.12, "r²SCAN+rVV10 with spin–orbit coupling": 0.9}, "below_the_conduction_band_eV": {"HSE06": 0.77, "screened hybrid": 1.03, "r²SCAN+rVV10": 0.55, "rev-vdW-DF2": 0.48, "r²SCAN+rVV10 with spin–orbit coupling": 0.52}}, {"transition": "(-1/-2)", "from_the_vacuum_eV": {"HSE06": -2.99, "screened hybrid": -3.02, "r²SCAN+rVV10": -3.06, "rev-vdW-DF2": -3.25, "r²SCAN+rVV10 with spin–orbit coupling": -3.07}, "above_the_valence_band_eV": {"HSE06": 2.49, "screened hybrid": 2.75, "r²SCAN+rVV10": 2.28, "rev-vdW-DF2": 2.06, "r²SCAN+rVV10 with spin–orbit coupling": 2.02}, "below_the_conduction_band_eV": {"HSE06": -0.41, "screened hybrid": -0.17, "r²SCAN+rVV10": -0.58, "rev-vdW-DF2": -0.46, "r²SCAN+rVV10 with spin–orbit coupling": -0.6}}], "agreement_of_the_methods": "HSE06, r²SCAN+rVV10 and rev-vdW-DF2 agree on the sign of the formation energy from the elements, and span 0.47 eV, or 8% of the largest. HSE06, screened hybrid, r²SCAN+rVV10 and rev-vdW-DF2 agree on its charge at mid-gap. From the vacuum, the 4 functionals' (0/-1) levels span 0.06 eV, or 3% of HSE06's gap. From the vacuum, the 4 functionals' (-1/-2) levels span 0.26 eV, or 13% of HSE06's gap.", "states": [{"charge": 0, "method": "HSE06", "net_spin_μB": 0, "structure": "One Si lies 0.37 Å inwards from a site of Se, with 3 W at 2.34 Å. A site of Se is empty, and around it W–W is 3.43 Å, against 3.29 Å in the perfect sheet. The two sites are 3.32 Å apart, one above the other.", "Bader_charges_e": ["Si +0.35"], "one_electron_levels_in_the_gap_eV": {"HSE06": ["1.62 (×2): empty, 70% on W, 29% on Se", "1.71: empty, 40% on W, 38% on Si, 21% on Se"], "r²SCAN+rVV10 with spin–orbit coupling": ["0.92 (×2): empty", "1.01 (×2): empty", "1.15 (×2): empty"]}, "nearest_atoms": ["Si 0.00 0.00 1.34", "W 0.00 -1.98 0.10", "W -1.72 0.99 0.10", "W 1.72 0.99 0.10", "Se 1.61 2.81 -1.63", "Se -1.63 -2.80 -1.63", "Se -1.61 2.81 -1.63", "Se 1.63 -2.80 -1.63", "Se -3.24 -0.01 -1.63", "Se 3.24 -0.01 -1.63", "Se -1.67 2.86 1.74", "Se 1.67 2.86 1.74", "Se -3.31 0.02 1.74", "Se 3.31 0.02 1.74", "Se -1.64 -2.88 1.74", "Se 1.64 -2.88 1.74"]}, {"charge": -1, "method": "HSE06", "net_spin_μB": 1, "structure": "One Si lies on a site of Se, with 3 W at 2.42 Å. A site of Se is empty, and around it W–W is 3.17 Å, against 3.29 Å in the perfect sheet. The two sites are 3.32 Å apart, one above the other.", "largest_moments_μB": ["Si 0.55", "W 0.10", "W 0.10", "W 0.10"], "Bader_charges_e": ["Si +0.19"], "one_electron_levels_in_the_gap_eV": {"HSE06": ["0.31: up, filled, 41% on Si, 40% on W, 19% on Se", "1.96 (×2): up, empty, 69% on W, 30% on Se", "0.16 (×2): down, filled, 64% on W, 27% on Se, 9% on Si", "1.91: down, empty, 40% on Si, 38% on W, 22% on Se", "2.02 (×2): down, empty, 69% on W, 29% on Se"], "r²SCAN+rVV10 with spin–orbit coupling": ["0.14: filled", "1.23: empty", "1.28 (×2): empty"]}, "charge_correction_eV": 0.75, "nearest_atoms": ["Si 0.00 0.00 1.68", "W 0.00 -1.83 0.10", "W -1.58 0.91 0.09", "W 1.58 0.91 0.09", "Se 1.61 -2.77 -1.62", "Se 3.20 -0.01 -1.62", "Se 1.59 2.78 -1.62", "Se -3.20 -0.01 -1.62", "Se -1.61 -2.77 -1.62", "Se -1.59 2.78 -1.62", "Se 3.26 0.02 1.72", "Se -3.26 0.02 1.71", "Se -1.65 2.81 1.71", "Se 1.61 -2.84 1.72", "Se 1.65 2.81 1.72", "Se -1.61 -2.83 1.72"], "next_states_found": [{"higher_by_eV": {"HSE06": 0.28}, "net_spin_μB": 1, "structure": "One Si lies 0.40 Å inwards from a site of Se, with 3 W at 2.35 Å. A site of Se is empty, and around it W–W is 3.42, 3.44 and 3.59 Å, against 3.29 Å in the perfect sheet. The two sites are 3.32 Å apart, one above the other."}]}, {"charge": -2, "method": "HSE06", "net_spin_μB": 0, "structure": "One Si lies 0.22 Å outwards from a site of Se, with 3 W at 2.52 Å. A site of Se is empty, and around it W–W is 3.00 Å, against 3.29 Å in the perfect sheet. The two sites are 3.32 Å apart, one above the other.", "Bader_charges_e": ["Si +0.04"], "one_electron_levels_in_the_gap_eV": {"HSE06": ["0.64 (×2): filled, 51% on W, 30% on Se, 19% on Si", "0.88: filled, 50% on Si, 33% on W, 18% on Se"], "r²SCAN+rVV10 with spin–orbit coupling": ["0.44 (×4): filled", "0.64 (×2): filled"]}, "charge_correction_eV": 3.1, "nearest_atoms": ["Si 0.00 0.00 1.92", "W 0.00 -1.73 0.09", "W 1.50 0.86 0.09", "W -1.50 0.86 0.09", "Se -3.18 -0.01 -1.62", "Se -1.58 2.76 -1.61", "Se 1.60 -2.75 -1.61", "Se 3.18 -0.01 -1.61", "Se 1.58 2.76 -1.61", "Se -1.59 -2.75 -1.61", "Se -1.63 2.78 1.70", "Se -3.22 0.02 1.70", "Se 1.59 -2.80 1.70", "Se 3.22 0.02 1.70", "Se 1.63 2.78 1.70", "Se -1.59 -2.81 1.70"], "next_states_found": [{"higher_by_eV": {"HSE06": 0.15}, "net_spin_μB": 2, "structure": "One Si lies on a site of Se, with 3 W at 2.42 and 2.44 (×2) Å. A site of Se is empty, and around it W–W is 3.14, 3.18 and 3.35 Å, against 3.29 Å in the perfect sheet. The two sites are 3.32 Å apart, one above the other."}, {"higher_by_eV": {"HSE06": 0.22}, "net_spin_μB": 0, "structure": "One Si lies on a site of Se, with 3 W at 2.43 Å. A site of Se is empty, and around it W–W is 3.15, 3.17 and 3.35 Å, against 3.29 Å in the perfect sheet. The two sites are 3.32 Å apart, one above the other. Its moments are opposed (a broken-symmetry state), so this isn't a true gap between multiplets."}]}], "lowest_neutral_shapes_of_the_search": [{"method": "r²SCAN+rVV10, roughly, in the small cell", "above_the_lowest_eV": 0.0, "net_spin_μB": 0, "structure": "One Si lies 0.41 Å inwards from a site of Se, with 3 W at 2.34 Å. A site of Se is empty, and around it W–W is 3.47 Å, against 3.30 Å in the perfect sheet. The two sites are 3.32 Å apart, one above the other."}, {"method": "r²SCAN+rVV10, roughly, in the small cell", "above_the_lowest_eV": 0.54, "net_spin_μB": 2, "structure": "One Si lies 0.05 Å outwards and 0.07 Å sideways from a site of Se, with 3 W at 2.42, 2.45 and 2.48 Å. A site of Se is empty, and around it W–W is 3.01, 3.13 and 3.18 Å, against 3.30 Å in the perfect sheet. The two sites are 3.32 Å apart, one above the other."}, {"method": "r²SCAN+rVV10, roughly, in the small cell", "above_the_lowest_eV": 0.73, "net_spin_μB": 0, "structure": "One Si lies 0.39 Å outwards from a site of Se, with 3 W at 2.55 and 2.67 (×2) Å. A site of Se is empty, and around it W–W is 2.77, 2.79 and 3.12 Å, against 3.30 Å in the perfect sheet. The two sites are 3.32 Å apart, one above the other. Of the host's atoms, these have drawn together: W–W from 3.30 to 2.77 Å and W–W from 3.30 to 2.79 Å."}, {"method": "r²SCAN+rVV10, roughly, in the small cell", "above_the_lowest_eV": 0.79, "net_spin_μB": 2, "structure": "One Si lies 0.46 Å inwards and 0.08 Å sideways from a site of Se, with 3 W at 2.35 (×2) and 2.37 Å. A site of Se is empty, and around it W–W is 3.46 (×2) and 3.72 Å, against 3.30 Å in the perfect sheet. The two sites are 3.32 Å apart, one above the other."}], "run_times": ["r²SCAN+rVV10 single point in our DFT code (48 atoms): 18 s on 4 vCPUs (AMD EPYC).", "r²SCAN+rVV10 rough relaxations of the search, up to eight in turn, in our DFT code, 19 runs (47 atoms): 69 to 1,472 s each on 4 vCPUs (AMD EPYC 9755).", "relaxations with a learned potential, and not DFT (47 atoms): 3 s on one shared H100.", "r²SCAN+rVV10 single point in our DFT code, 5 runs (107 to 108 atoms): 36 to 161 s each on 16 vCPUs (AMD EPYC, AMD EPYC 9755).", "r²SCAN+rVV10 relaxation in our DFT code, 10 runs (107 atoms): 99 to 288 s each on 16 vCPUs (AMD EPYC 9755, Intel Xeon 6975P-C).", "HSE06 single point in our DFT code (108 atoms): 14 s on one H200.", "HSE06 relaxation in our DFT code, 9 runs (107 atoms): 13 to 34 s each on one H100.", "HSE06 search for a lower electronic state in our DFT code, 3 runs (107 atoms): 45 to 61 s each on one H100.", "r²SCAN+rVV10 search for a lower electronic state in our DFT code, 3 runs (107 atoms): 419 to 798 s each on 16 vCPUs (AMD EPYC 9755).", "screened hybrid single point in our DFT code (108 atoms): 24 s on one H100.", "screened hybrid single point with a search for a lower electronic state in our DFT code, 3 runs (107 atoms): 42 to 105 s each on one H100.", "rev-vdW-DF2 single point in our DFT code (108 atoms): 27 s on 16 vCPUs (AMD EPYC).", "rev-vdW-DF2 relaxation with a search for a lower electronic state in our DFT code, 3 runs (107 atoms): 101 to 329 s each on 16 vCPUs (AMD EPYC 9755).", "r²SCAN+rVV10 spin–orbit single point in our DFT code (108 atoms): 14 s on one H100.", "r²SCAN+rVV10 spin–orbit single point with a search for a lower electronic state in our DFT code, 3 runs (107 atoms): 19 to 60 s each on one H100."]}